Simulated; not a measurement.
{"step": "NH2N* → NHN* + H*", "face": "Ir(100)", "about": "Part of a network of reactions for the thermal atomic layer deposition of Ir on itself. The slab was cut from the crystal at rev-vdW-DF2's lattice (a = 3.859 Å), and is 7.7 Å thick, with its lowest 60% of atoms held. In rev-vdW-DF2 its surface energy is 22% above that of the lowest face that was tried, (111). In rev-vdW-DF2's tests of this slab with Cl, CO and an adatom, a finer k-mesh than the energies' moved an energy of adsorption by up to 0.009 eV (0.5%), a wider cell (where the site was the same) by 0.02 eV (0.9%), and more held layers by 0.06 eV (3.3%), where the percentages are of those energies' mean size. This face is as it was cut. A real clean Ir(100) takes on a denser, nearly hexagonal top layer, which many adsorbates undo, and which wasn't calculated.", "method": "Plane-wave PAW DFT in our DFT code. rev-vdW-DF2 made the structures and vibrations, from starts that learned potentials proposed, and r²SCAN+rVV10, optB88-vdW and RPBE are single points on those structures. optB88-vdW is close kin to rev-vdW-DF2, so their agreement shows little, and RPBE has no dispersion, so it binds large fragments too weakly. A star marks what is adsorbed. Each fragment is alone in its cell on a clean face, where a film that grows is crowded and rough. Energies are electronic, with no zero-point energy unless they say so. The slab is Ir80, with its lowest 48 atoms held, in a cell of 1.19 nm² by 25 Å, with a dipole correction. Its k-mesh is 2×2 shifted for structures and 3×3 shifted for energies, which are extrapolated from a Gaussian smearing of 0.2 eV. Each energy had a search for lower electronic states. rev-vdW-DF2's also tested for a magnet, and the other methods have spin only where it found one. Wavenumbers are with the slab held still, so by the reduced mass the stretch of a bond to one of its atoms is too low, by up to about half where that atom is much the lighter. Reactants and products are each at their lowest found, and apart, from runs that aren't among those timed here. Atoms count as bonded within 1.22 times the sum of their covalent radii plus 0.1 Å, and hollows of different stacking aren't told apart.", "search": "The learned potential PET-MAD began 18 scans and 40 guesses with the bonds half made, and refined the lowest, which it also tried at 24 other places. Another learned potential climbed from 32 copies of the lowest tops. DFT tried 4 of the lowest paths, and a lower one may exist. Moves between sites and conformers are taken to be faster than the step. One calculator jumped between all these structures, which is the likely cause of any warning on its trajectory's energy.", "known_errors": ["Against 15 barriers of small molecules on Ru, Rh, Ir and NiAl, derived from measurements (three are those of functionals that match molecular beams, one of them RPBE), the mean absolute error was 0.41 eV (46% of the mean size) in rev-vdW-DF2, 0.50 (55%) in r²SCAN+rVV10, 0.35 (39%) in optB88-vdW and 0.16 (18%) in RPBE. On average rev-vdW-DF2 put the 7 from the gas 0.56 eV (77%) too low, the 5 splittings on the surface 0.29 eV (31%) too low and the 3 recombinations 0.28 eV (22%) too high. In rev-vdW-DF2, 29 differences between them of over 0.2 eV (0.87 on average) were 58% off, and 86% had the right sign. So rev-vdW-DF2 missed our pass mark (0.2 eV and 25%, with differences under 50% off and 85% right in sign). RPBE met it. Trends between faces are barely tested. No measured case had a halogen, a precursor or a large ligand, or was on Mo or a silicide.", "A random 162 steps were searched again on PET-MAD alone, about three times as hard and from another seed. In rev-vdW-DF2 its top was over 0.1 eV lower (about 14% of a typical barrier) in 24, and that much higher in 11. Only 10 of the lower ones were converged saddles that lead to the products, and those were at most 0.5 eV lower.", "As a test of the program alone, VASP made r²SCAN+rVV10 single points on the same structures for 1099 steps of smaller fragments without spin. Its barriers differed from our DFT code's by a mean 0.004 eV (0.6% of their mean size), and by at most 0.03."], "outcome": "The top is a saddle that was converged on DFT's forces, with a negative curvature along its mode. DFT relaxations from its two sides gave the structures before and after it. Those could stop at 0.05 eV/Å, so either may be a shelf and no true minimum.", "top_above_the_reactants_eV": {"rev-vdW-DF2": 0.82, "r²SCAN+rVV10": 0.87, "optB88-vdW": 0.84, "RPBE": 0.9, "range": "0.08 eV, 9% of their mean size (0.05 eV without RPBE)"}, "reaction_energy_eV": {"rev-vdW-DF2": -0.63, "r²SCAN+rVV10": -0.75, "optB88-vdW": -0.57, "RPBE": -0.4, "range": "0.35 eV, 60% of their mean size (0.18 eV without RPBE)", "signs": "agree"}, "rates": {"about": "By transition-state theory, at kT/h over the highest in free energy of the top and the two sides, with no tunnelling, diffusion or count of equivalent paths. Where two fragments meet, a constant is per site, and is to be multiplied by both coverages. The adsorbate's atoms vibrate harmonically on a rigid slab, with imaginary modes and those under 50 cm⁻¹ raised to that, which understates the entropy of what is loosely bound.", "°C": [200, 300, 400], "forward": {"rev-vdW-DF2_zero_point_change_to_the_top_eV": -0.19, "rev-vdW-DF2_prefactor_over_the_top_at_300_°C_per_s": "1.6e+12", "log10_rate_constant_per_s": {"rev-vdW-DF2": [5.5, 6.7, 7.6], "r²SCAN+rVV10": [5.0, 6.3, 7.2], "optB88-vdW": [5.3, 6.5, 7.4], "RPBE": [4.7, 6.0, 7.0], "range": [0.8, 0.7, 0.6], "range_without_RPBE": [0.5, 0.4, 0.4]}}, "backward": {"rev-vdW-DF2_zero_point_change_to_the_top_eV": -0.06, "rev-vdW-DF2_prefactor_over_the_top_at_300_°C_per_s": "2.2e+13", "log10_rate_constant_per_s": {"rev-vdW-DF2": [-1.6, 1.1, 3.0], "r²SCAN+rVV10": [-3.3, -0.4, 1.7], "optB88-vdW": [-1.1, 1.5, 3.3], "RPBE": [0.1, 2.5, 4.1], "range": [3.4, 2.9, 2.4], "range_without_RPBE": [2.2, 1.9, 1.6]}}}, "in_rev-vdW-DF2": {"apart": {"NH2N*": "N to 2 Ir", "H*": "H to 2 Ir", "NHN*": "N to 2 Ir (×2)"}, "along_the_path": {"before": {"eV_against_the_top_on_the_structures_mesh": -0.79, "parting_N2–H3_Å": 1.02, "bonded": "N to 2 Ir"}, "top": {"eV_against_the_top_on_the_structures_mesh": 0.0, "parting_N2–H3_Å": 1.43, "bonded": "N to 2 Ir; H to 1 Ir"}, "after": {"eV_against_the_top_on_the_structures_mesh": -0.72, "parting_N2–H3_Å": 3.31, "bonded": "N to 2 Ir; H to 1 Ir"}}, "at_the_top": {"bonds_to_the_slab_Å": {"N1–Ir(s)": [1.98, 2.0], "H3–Ir(s)": [1.79]}, "own_bonds_Å": {"N1–N2": 1.28, "N2–H4": 1.04}, "bader_charge_e": -0.31, "bader_charges_e": {"N1": -0.43, "N2": -0.4, "H3": 0.15, "H4": 0.38}, "work_function_eV": {"clean": 5.81, "with_it": 5.54}, "d_band_centre_of_the_bonded_atoms_when_clean_eV": -2.02, "largest_move_of_a_slab_atom_Å": 0.14, "wavenumbers_cm-1": "1099i 180 228 415 429 479 588 770 1153 1241 1364 3187", "structure_Å": "N1 0.00 0.00 1.48; N2 0.15 0.91 2.36; H3 0.83 1.96 1.67; H4 -0.76 1.23 2.75; Ir(s) -1.44 -0.27 0.13; Ir(s) 1.38 -0.29 0.09; Ir(s) 1.34 2.48 0.03"}}, "run_times": ["a search for a fragment's poses with the learned potential PET-MAD (84 atoms): 223 s on 16 vCPUs (Intel Xeon).", "a search for a step's saddles with the learned potential PET-MAD (84 atoms): 1,374 s on 16 vCPUs (AMD EPYC).", "rev-vdW-DF2 search for a saddle and its ends in our DFT code, with the learned potential PET-MAD choosing the steps, 2 runs (84 atoms): 981 to 1,010 s each on 16 vCPUs (AMD EPYC, Intel Xeon).", "rev-vdW-DF2 relaxation of a slab in our DFT code (80 atoms): 58 s on 16 vCPUs (Intel Xeon).", "rev-vdW-DF2 single point on a slab in our DFT code, with a search for lower electronic states, 3 runs (80 to 84 atoms): 29 to 641 s each on 16 vCPUs (AMD EPYC).", "r²SCAN+rVV10 single point on a slab in our DFT code, with a search for lower electronic states, 2 runs (80 to 84 atoms): 193 to 432 s each on 16 vCPUs (AMD EPYC, Intel Xeon).", "optB88-vdW single point on a slab in our DFT code, with a search for lower electronic states, 2 runs (80 to 84 atoms): 49 to 67 s each on 16 vCPUs (AMD EPYC).", "RPBE single point on a slab in our DFT code, with a search for lower electronic states, 2 runs (80 to 84 atoms): 56 to 67 s each on 16 vCPUs (AMD EPYC, Intel Xeon).", "searches for saddles and their ends with a learned potential, and not DFT (84 atoms): 19 s on one shared H100.", "rev-vdW-DF2 force constants of an adsorbate by finite differences in our DFT code (84 atoms): 490 s on 16 vCPUs (AMD EPYC)."]}